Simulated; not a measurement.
{"material": "amorphous SiO₂/largely crystalline HfO₂ with an oxide layer of 75% Zr and 25% Y", "family": "dipole layers between amorphous silica and largely crystalline hafnia", "design": {"dopant": "Y", "codopant": "Zr", "share": 75}, "added_cations_1e14_per_cm2": {"Y": 1.81, "Zr": 5.44}, "method": "Learned potentials made this structure. NEP89 quenched the two films, and PET-MAD relaxed them, and then, with every mass set to 25 u, melted the middle of the stack at 5000 K, held it at 3200 K for 4.5 ps, cooled it to 1400 K in 9 ps and then to 100 K, and relaxed it. r²SCAN at 500 eV (PAW, Γ point, dipole correction) then relaxed it for up to 12 steps, towards 0.12 eV/Å. Atoms tagged 0 stayed where the potentials put them, and those tagged 2 moved as one body. The undoped stacks' and crystalline oxides' values were calculated beforehand in the DFT code, with the same PAW files. A threshold shift is the vacuum step of a blank, which is the same stack with a layer of HfO₂, less this stack's.", "check_against_measurements": "This method missed its check: for six elements, differences between mean shifts were 0.32 V off, where 0.25 was allowed and predicting no change gives 0.44. That supports a large change's direction, and not its size. The other quantities are unchecked. Measured with Y alone, in other stacks: −0.14 V for 0.1 nm of its oxide, and −0.22 V for 0.7 nm (Zheng et al., IEEE Transactions on Electron Devices, 2022). No measured shift was compared for Zr.", "limits": "There is no silicon channel, gate metal or fixed charge, and the layer was put at the interface by hand. The potentials have no explicit long-range electrostatics. PET-MAD's energies favour large dipoles more than r²SCAN's do, so it probably exaggerates differences between layers. The slab's free faces can set its gap. The melt's height is fixed by an assumed volume for each oxide, which the added thickness mostly repeats.", "note": "This is one small glass. Its step scatters from glass to glass by 0.6 to 1.2 V, depending on the layer, so only the mean of many is a prediction. A state's shares are as the DFT code divides it among the atoms, and another division would give other shares.", "zero_of_the_shifts": "The blank only adds HfO₂ to HfO₂, which should shift nothing, yet its vacuum step lies 0.26 ± 0.05 V from that of the stack with no layer, for an unknown cause. So the zero of these shifts is unsure by about that much, and those from the blank were mostly more negative than the measured ones. This layer's mean shift is negative from the blank and positive from the stack with no layer, so the calculation doesn't show which way it moves a threshold.", "threshold_shift_of_all_cells_V": {"mean": -0.12, "standard_error": 0.061, "cells": 127, "mean_from_the_stack_with_no_layer": 0.141}, "r2SCAN": {"vacuum_step_hafnia_less_silica_eV": -1.865, "slab_gap_eV": 4.039, "highest_filled_state_shares": {"O": 0.95, "Si": 0.01, "Hf": 0.03, "Zr": 0.01, "Y": 0.0}, "lowest_empty_state_shares": {"O": 0.41, "Si": 0.0, "Hf": 0.53, "Zr": 0.06, "Y": 0.0}, "threshold_shift_V": -0.03, "largest_force_left_eV_per_angstrom": 0.106, "dopants": {"Y": {"effective_coordination_number": 4.81, "oxygen_bond_angstrom": 2.238, "share_of_its_oxygens_on_Si": 0.4, "share_of_its_oxygens_on_Hf": 0.3}, "Zr": {"effective_coordination_number": 5.76, "oxygen_bond_angstrom": 2.113, "share_of_its_oxygens_on_Si": 0.32, "share_of_its_oxygens_on_Hf": 0.57}}, "Si_O_Si_bridges": 43, "oxygens_on_one_Si": 10, "O_O_bonds": 0}, "structure_from_the_learned_potentials": {"cell_angstrom": [10.5, 10.5, 29.0], "elements": "O O O O Si Si O Si Si Si Si O O Si O O O O Si O O O Si O O O Si Si O Si Si Si Si O O O O Si O O O Si O Si O O O O Si O O O O O O Si Si O Si O O O O O Si O O O O Si O O Hf O O O O O O O O O O O O O O Hf O Hf O Hf O O Hf O O O O O Hf Hf O Hf O O O O O Hf O Hf Hf Hf O Hf O Hf O Hf O O O O O O Hf Hf Hf O Hf O O O Hf Hf Hf O O O O Hf Hf O O O Zr Y O O Zr Zr Zr Zr O O O O O Y O O O O Zr O O", "tags": "11100110101111110100100100100100010101110111101110000011010011101010010111211112112221122211221212112121222222211222121212121112221211212112111211111111111111111111111", "positions_angstrom": [[2.205, 3.774, 10.911], [10.379, 2.481, 19.732], [0.733, 7.161, 13.701], [1.158, 9.436, 7.223], [10.282, 9.322, 8.029], [7.343, 6.723, 12.005], [4.779, 8.451, 12.953], [3.871, 9.848, 6.537], [2.56, 3.5, 12.512], [7.702, 5.45, 6.489], [3.391, 0.45, 9.341], [4.456, 6.882, 10.816], [1.154, 6.057, 11.133], [9.073, 6.228, 15.531], [6.942, 6.172, 10.515], [9.545, 4.884, 14.68], [6.388, 6.367, 6.29], [10.064, 1.458, 10.636], [8.786, 3.986, 8.882], [4.925, 8.612, 6.367], [10.313, 4.471, 9.392], [4.45, 1.598, 8.859], [5.206, 7.167, 7.05], [8.171, 3.283, 10.233], [5.641, 7.363, 8.615], [8.546, 9.056, 5.449], [4.555, 6.95, 12.418], [4.771, 2.083, 7.346], [7.656, 3.997, 5.754], [1.321, 4.832, 10.013], [1.164, 9.407, 5.611], [3.706, 4.853, 7.946], [9.131, 0.048, 5.852], [4.902, 4.918, 9.087], [3.899, 6.18, 7.01], [8.599, 5.773, 12.405], [9.299, 10.493, 7.482], [8.753, 4.476, 13.284], [3.129, 8.068, 14.991], [8.209, 7.42, 14.857], [9.624, 7.906, 7.569], [0.637, 0.291, 10.375], [5.971, 6.225, 12.889], [8.885, 2.307, 11.345], [3.704, 0.162, 10.938], [0.422, 7.996, 5.203], [1.814, 0.892, 9.418], [1.49, 4.524, 13.303], [5.519, 6.267, 9.769], [3.931, 3.467, 7.114], [6.352, 2.299, 7.213], [4.395, 0.877, 6.302], [0.125, 0.099, 5.146], [2.744, 9.601, 5.353], [10.457, 6.388, 16.331], [2.718, 0.407, 12.254], [9.46, 7.758, 5.933], [3.157, 6.378, 12.921], [7.792, 2.586, 6.56], [8.871, 6.288, 5.713], [7.397, 3.81, 13.843], [9.556, 3.29, 12.532], [10.003, 0.518, 18.082], [8.246, 1.367, 5.57], [4.126, 9.077, 14.282], [8.867, 2.793, 7.771], [5.298, 9.259, 15.44], [2.251, 5.004, 8.644], [7.91, 5.144, 8.094], [1.548, 6.12, 12.765], [3.472, 9.816, 8.125], [10.466, 9.518, 9.615], [3.51, 2.424, 18.282], [10.345, 5.856, 19.933], [1.408, 9.451, 23.851], [4.403, 3.778, 17.001], [3.35, 10.381, 13.664], [6.35, 2.122, 15.428], [7.538, 4.078, 18.441], [6.651, 5.952, 23.854], [7.21, 7.455, 18.456], [4.716, 7.772, 17.885], [1.723, 7.7, 22.035], [9.466, 9.456, 23.802], [9.463, 5.96, 23.809], [2.239, 0.823, 18.535], [5.133, 9.52, 19.64], [5.504, 0.703, 23.423], [4.253, 4.21, 21.841], [8.095, 5.956, 22.332], [7.686, 9.642, 20.206], [5.718, 7.553, 19.755], [4.253, 0.703, 21.836], [6.979, 4.205, 22.039], [8.746, 5.89, 18.635], [6.978, 0.704, 22.038], [2.32, 5.971, 20.26], [4.209, 5.963, 23.8], [10.078, 4.253, 17.927], [5.1, 2.469, 19.553], [5.507, 4.204, 23.426], [6.223, 0.714, 19.922], [6.977, 7.704, 22.041], [6.291, 4.122, 19.973], [1.726, 0.703, 22.034], [9.505, 0.704, 21.848], [9.465, 2.454, 23.803], [6.652, 9.454, 23.854], [1.724, 4.207, 22.029], [2.841, 9.452, 22.318], [4.21, 9.455, 23.791], [0.866, 0.725, 19.944], [3.277, 9.508, 18.196], [0.261, 0.702, 23.429], [9.504, 4.207, 21.849], [5.503, 7.704, 23.427], [5.028, 5.633, 19.327], [0.261, 4.203, 23.43], [7.502, 5.879, 20.298], [0.258, 7.701, 23.433], [10.479, 9.455, 20.016], [1.407, 5.949, 23.853], [7.266, 0.986, 18.206], [1.408, 2.456, 23.846], [2.49, 9.285, 20.113], [7.613, 2.386, 20.298], [8.853, 2.474, 18.286], [2.844, 5.954, 22.321], [8.093, 9.454, 22.33], [4.21, 2.455, 23.79], [1.094, 4.254, 19.866], [6.652, 2.454, 23.85], [7.555, 10.486, 14.635], [2.004, 9.848, 16.581], [8.095, 2.454, 22.329], [8.799, 9.405, 18.568], [2.842, 2.456, 22.316], [4.544, 0.664, 17.534], [2.471, 2.61, 20.231], [9.506, 7.701, 21.848], [2.203, 4.198, 18.164], [0.992, 7.625, 19.773], [0.364, 0.671, 16.063], [4.253, 7.703, 21.838], [1.292, 10.207, 11.768], [2.375, 5.688, 16.043], [3.838, 5.757, 17.429], [5.36, 4.045, 14.799], [5.258, 6.046, 15.961], [9.777, 7.699, 18.44], [6.567, 7.554, 16.431], [8.225, 1.792, 14.291], [1.374, 7.906, 15.855], [6.288, 0.392, 16.341], [4.001, 3.715, 13.197], [7.963, 1.369, 12.254], [10.069, 0.821, 14.231], [7.818, 8.22, 12.181], [9.144, 2.131, 16.299], [9.088, 9.187, 13.683], [7.96, 5.884, 16.668], [7.543, 9.325, 16.933], [1.482, 2.422, 16.153], [2.07, 7.665, 18.005], [0.956, 4.316, 16.339], [2.264, 1.91, 12.597], [10.311, 9.158, 15.596]]}, "structure_after_r2SCAN": {"cell_angstrom": [10.5, 10.5, 29.0], "elements": "O O O O Si Si O Si Si Si Si O O Si O O O O Si O O O Si O O O Si Si O Si Si Si Si O O O O Si O O O Si O Si O O O O Si O O O O O O Si Si O Si O O O O O Si O O O O Si O O Hf O O O O O O O O O O O O O O Hf O Hf O Hf O O Hf O O O O O Hf Hf O Hf O O O O O Hf O Hf Hf Hf O Hf O Hf O Hf O O O O O O Hf Hf Hf O Hf O O O Hf Hf Hf O O O O Hf Hf O O O Zr Y O O Zr Zr Zr Zr O O O O O Y O O O O Zr O O", "tags": "11100110101111110100100100100100010101110111101110000011010011101010010111211112112221122211221212112121222222211222121212121112221211212112111211111111111111111111111", "positions_angstrom": [[2.113, 3.688, 10.833], [9.882, 2.326, 19.438], [0.551, 7.026, 13.568], [1.158, 9.436, 7.223], [10.282, 9.322, 8.029], [7.206, 6.658, 11.932], [4.462, 8.378, 12.71], [3.871, 9.848, 6.537], [2.424, 3.406, 12.422], [7.702, 5.45, 6.489], [3.383, 0.456, 9.321], [4.319, 6.721, 10.696], [1.066, 5.993, 11.064], [8.812, 6.112, 15.314], [6.858, 6.045, 10.474], [9.361, 4.753, 14.517], [6.388, 6.367, 6.29], [10.035, 1.418, 10.538], [8.786, 3.986, 8.882], [4.925, 8.612, 6.367], [10.296, 4.442, 9.35], [4.45, 1.598, 8.859], [5.206, 7.167, 7.05], [8.124, 3.263, 10.191], [5.641, 7.363, 8.615], [8.546, 9.056, 5.449], [4.382, 6.835, 12.285], [4.771, 2.083, 7.346], [7.656, 3.997, 5.754], [1.285, 4.79, 9.952], [1.164, 9.407, 5.611], [3.706, 4.853, 7.946], [9.131, 0.048, 5.852], [4.932, 4.847, 9.022], [3.899, 6.18, 7.01], [8.478, 5.723, 12.328], [9.299, 10.493, 7.482], [8.591, 4.362, 13.11], [2.878, 7.912, 14.776], [7.978, 7.315, 14.626], [9.624, 7.906, 7.569], [0.62, 0.258, 10.321], [5.824, 6.215, 12.823], [8.812, 2.202, 11.226], [3.67, 0.192, 10.926], [0.422, 7.996, 5.203], [1.797, 0.876, 9.381], [1.33, 4.401, 13.216], [5.475, 6.208, 9.7], [3.931, 3.467, 7.114], [6.352, 2.299, 7.213], [4.395, 0.877, 6.302], [0.125, 0.099, 5.146], [2.744, 9.601, 5.353], [10.143, 6.296, 16.171], [2.635, 0.378, 12.199], [9.46, 7.758, 5.933], [3.03, 6.198, 12.829], [7.792, 2.586, 6.56], [8.871, 6.288, 5.713], [7.212, 3.705, 13.605], [9.443, 3.176, 12.436], [9.628, 0.381, 17.764], [8.246, 1.367, 5.57], [3.865, 8.937, 14.093], [8.867, 2.793, 7.771], [5.074, 9.051, 15.191], [2.251, 5.004, 8.644], [7.91, 5.144, 8.094], [1.419, 5.997, 12.682], [3.472, 9.816, 8.125], [10.448, 9.468, 9.613], [2.991, 2.281, 17.848], [9.861, 5.706, 19.667], [0.814, 9.282, 23.505], [4.054, 3.644, 16.703], [3.234, 10.356, 13.616], [6.161, 2.027, 15.253], [7.125, 3.922, 18.113], [6.056, 5.783, 23.508], [6.762, 7.231, 18.088], [4.26, 7.619, 17.624], [1.128, 7.531, 21.688], [8.872, 9.286, 23.455], [8.868, 5.791, 23.463], [1.82, 0.618, 18.196], [4.642, 9.351, 19.368], [4.909, 0.534, 23.076], [3.659, 4.041, 21.495], [7.501, 5.787, 21.986], [7.152, 9.439, 19.849], [5.315, 7.395, 19.436], [3.659, 0.534, 21.49], [6.384, 4.036, 21.692], [8.309, 5.736, 18.347], [6.383, 0.535, 21.692], [1.826, 5.828, 19.918], [3.615, 5.794, 23.453], [9.727, 4.123, 17.665], [4.592, 2.334, 19.195], [4.913, 4.035, 23.08], [5.704, 0.584, 19.503], [6.383, 7.535, 21.694], [5.808, 3.942, 19.601], [1.132, 0.534, 21.688], [8.911, 0.535, 21.502], [8.87, 2.285, 23.457], [6.058, 9.285, 23.508], [1.129, 4.037, 21.682], [2.247, 9.283, 21.972], [3.616, 9.286, 23.445], [0.435, 0.591, 19.589], [2.907, 9.32, 17.952], [-0.334, 0.533, 23.083], [8.91, 4.037, 21.503], [4.908, 7.534, 23.08], [4.569, 5.486, 19.032], [-0.333, 4.034, 23.084], [7.004, 5.722, 19.96], [-0.336, 7.532, 23.086], [10.008, 9.328, 19.736], [0.813, 5.78, 23.506], [6.924, 0.842, 17.88], [0.813, 2.287, 23.499], [1.996, 9.139, 19.815], [7.077, 2.219, 19.958], [8.464, 2.356, 17.957], [2.249, 5.785, 21.975], [7.499, 9.285, 21.984], [3.616, 2.286, 23.444], [0.63, 4.121, 19.501], [6.057, 2.285, 23.504], [7.299, 10.398, 14.418], [1.766, 9.718, 16.213], [7.501, 2.285, 21.982], [8.396, 9.293, 18.299], [2.248, 2.286, 21.97], [4.23, 0.493, 17.292], [1.928, 2.421, 19.862], [8.911, 7.532, 21.502], [1.839, 4.122, 17.865], [0.512, 7.484, 19.463], [0.152, 0.505, 15.86], [3.658, 7.534, 21.492], [1.252, 10.135, 11.7], [1.998, 5.548, 15.753], [3.461, 5.625, 17.144], [5.191, 3.938, 14.655], [4.93, 5.921, 15.726], [9.305, 7.558, 18.179], [6.266, 7.398, 16.081], [8.001, 1.702, 14.106], [1.075, 7.771, 15.59], [5.966, 0.244, 16.062], [3.885, 3.598, 13.041], [7.864, 1.233, 12.07], [9.861, 0.701, 14.041], [7.626, 8.17, 12.011], [8.975, 2.125, 16.006], [8.854, 9.148, 13.485], [7.63, 5.678, 16.332], [7.178, 9.171, 16.668], [1.341, 2.28, 16.066], [1.627, 7.573, 17.715], [0.609, 4.166, 16.035], [2.076, 1.84, 12.564], [10.0, 9.041, 15.422]]}, "run_times": ["melt and quench of 2 cells with the learned potential PET-MAD, 64 runs (167 atoms): 2,131 to 6,857 s each on 4 vCPUs (AMD EPYC, Intel Xeon).", "r²SCAN relaxation, 127 runs (167 atoms): 118 to 1,053 s each on 16 vCPUs (AMD EPYC, Intel Xeon).", "HSE06 single point, 4 runs (167 atoms): 379 to 1,100 s each on 16 vCPUs (AMD EPYC)."]}